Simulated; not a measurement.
{"formula": "CeNiGe2", "space_group": "Cmcm", "property": "orbital make-up of the electronic states", "method": {"name": "r²SCAN, with Löwdin's projections of the states", "program": "our DFT code", "known_error": "In our tests on 61 crystals, our DFT code and VASP agreed within 0.05 eV on a centre and 1 point on a share nine times in ten, but another choice of orbitals often changes a share by 10 to 60% of itself, and typically moves a centre by 0.1 eV, or by 0.3 for an early metal's d and 0.7 for a metal's p."}, "notes": ["Our DFT code projects the states on free atoms' orbitals, made orthogonal by Löwdin's method, and our own script averages over energy, so counts and shares are approximate.", "A shell's centre is the mean energy of the middle 80% of its filled states, over all its element's atoms, and its marks are the means around their 10% and 90% points. Its count includes its share of the bonds, so a formally empty shell has one too.", "Energies are from the Fermi level, and states are counted down to −12 eV, or −17 for Ce 5d, Ge 4s and Ge 4p. A shell may have gaps between its marks, so its centre is a mean and needn't be a level. Weight in a distant band can pull a mark far out, and the centre too.", "Densities of states are of both spins, and are converged to about 5%, except beside narrow peaks and in dips. Those at the Fermi level are averaged over about 0.1 eV, so beside a steep edge they take in its tail.", "The rest of the states lies in shells that aren't named, such as most elements' outer s, or in no orbital, as between the atoms. Most metals' empty p shells aren't projected on, so their neighbours' counts and shares take in part of that weight.", "The d shell of Ce is wide enough to take in part of the neighbours' states, so its weight in the filled states and at the Fermi level can be too high.", "These states are calculated without spin–orbit coupling, which would split Ce 4f.", "The remaining notes are on the crystal's structure and ground state.", "r²SCAN leaves the 4f electron of trivalent Ce at the Fermi level, which can make an insulator a metal. A partly filled 4f shell has several states in r²SCAN, and a calculation can end in one that is up to 0.1 eV per atom above the lowest.", "r²SCAN can give a metal moments that are too large, or that the real one lacks, and can choose the wrong order."], "values": {"filled_shells": {"Ce 5d": {"electrons_per_atom": 2.3, "centre_eV": -2.79, "lower_mark_eV": -8.6, "upper_mark_eV": -0.5}, "Ce 4f": {"electrons_per_atom": 1.1, "centre_eV": -0.45, "lower_mark_eV": -2.0, "upper_mark_eV": -0.1}, "Ni 3d": {"electrons_per_atom": 8.9, "centre_eV": -2.28, "lower_mark_eV": -3.6, "upper_mark_eV": -1.1}, "Ge 4s": {"electrons_per_atom": 1.4, "centre_eV": -8.94, "lower_mark_eV": -10.9, "upper_mark_eV": -4.6}, "Ge 4p": {"electrons_per_atom": 2.8, "centre_eV": -3.19, "lower_mark_eV": -6.8, "upper_mark_eV": -1.0}}, "states_at_the_fermi_level_per_eV_per_atom": 0.71, "mean_states_per_eV_per_atom_in_ranges_from_the_fermi_level": {"−1.5 to 0 eV": 0.76, "−0.3 to 0 eV": 0.75, "0 to 0.3 eV": 0.58, "0 to 1.5 eV": 1.88}, "shares_at_the_fermi_level_percent": {"Ce 4f": 44, "Ce 5d": 18, "Ni 3d": 17, "Ge 4p": 16, "Ge 4s": 2, "the rest": 3}, "states_at_the_fermi_level_per_eV_per_atom_of_its_element": {"Ce 5d": 0.51, "Ce 4f": 1.26, "Ni 3d": 0.47, "Ge 4s": 0.035, "Ge 4p": 0.23}}, "structure": {"cell": {"a": 4.269, "b": 16.62, "c": 4.209}, "sites": [["Ce", "4c", 0, 0.1093, 0.25], ["Ni", "4c", 0, 0.3175, 0.25], ["Ge", "4c", 0, 0.4573, 0.25], ["Ge", "4c", 0, 0.7502, 0.25]], "relaxed_in": "r²SCAN", "starting_structure": "a measured one from the Crystallography Open Database"}, "ground_state": {"method": "r²SCAN", "program": "our DFT code", "energy_above_hull_meV_per_atom": 0, "magnetic_order": "antiferromagnetic"}, "notes_on_the_results": {"notes": ["Within 1.5 eV of the Fermi level the density of states, per eV and atom and averaged over about 0.1 eV, is highest (4.88) at +1.40 eV. Within 1.5 eV of the Fermi level it is lowest (0.52) at +0.25 eV."]}, "run_times": {"this_property": ["Our DFT code, r²SCAN single point with density of states (16 atoms, 180 k-points, 968-point k-mesh for the density of states, spin-polarised): 7.3 min on 16 vCPUs (AMD EPYC)."]}}